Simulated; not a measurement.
{"formula": "Sr2ErReO6", "space_group": "Fm-3m", "property": "band gap", "method": {"name": "HSE06, without phonons or spin–orbit coupling", "program": "our DFT code", "known_error": "In our one test on a magnet of a 4d or 5d metal HSE06's gap was about 2 eV wider than the measured one, and in 44 magnetic insulators of 3d metals it missed by 0.7 eV on average."}, "notes": ["The least direct gap is taken within one spin.", "HSE06's band edges were sought on its k-mesh, at points where the ground state's bands lie at or near their edges, and where its own levels pointed to a narrower gap. So a place that symmetry doesn't fix is usually taken from those bands, and is only rough.", "Real 4f levels can lie within the gap, and absorb light below it.", "HSE06 with spin–orbit coupling isn't set up here for magnets.", "Spin–orbit coupling, which is left out, may change this gap.", "Coordinates of k are in the reciprocal axes of the conventional cell.", "The remaining notes are on the crystal's structure and ground state.", "Er is calculated as trivalent, with its 4f electrons held in the core, so their moment and levels are left out. Its PAW file is pslibrary's, regenerated with an added f projector that was set by agreement with VASP.", "Without a U, r²SCAN can turn an insulating oxide or halide with moments into a metal.", "The ground state's values with spin–orbit coupling are our DFT code's without it, plus the changes that VASP finds in r²SCAN, since our DFT code can't add it with our PAW files that hold 4f electrons in the core.", "The magnetic orders were compared without spin–orbit coupling, which is strong on Re, and can change which is lowest.", "r²SCAN can give a metal moments that are too large, or that the real one lacks, and can choose the wrong order."], "caution": "Some of these results are doubtful; see the notes after them.", "structure": {"cell": {"a": 8.225}, "sites": [["Sr", "8c", 0.25, 0.25, 0.25], ["Er", "4a", 0, 0, 0], ["Re", "4b", 0.5, 0.5, 0.5], ["O", "24e", 0.2632, 0, 0]], "relaxed_in": "r²SCAN", "starting_structure": "a calculated one from the Materials Project"}, "values": {"band_gap_eV": 0.16, "gap_type": "indirect", "valence_top_at": "X", "conduction_bottom_at": "Γ", "least_direct_gap_eV": 1.31, "least_direct_gap_at": "near k = (0.6, 0.2, 0.2)", "band_gap_with_spin_orbit_eV": null}, "ground_state": {"method": "r²SCAN", "program": "our DFT code", "energy_above_hull_meV_per_atom": 44, "band_gap_eV": 0.0, "band_gap_with_spin_orbit_eV": 0.0, "magnetic_order_without_4f_moments": "ferromagnetic", "kind_of_order_is_decided_in_this_method": false}, "notes_on_the_results": {"notes": ["Both edges belong to the majority spin.", "HSE06 can hold up moments and open a false gap in a compound of a 4d or 5d metal that is really a metal, as many ruthenates and molybdates are.", "The remaining notes are on the crystal's structure and ground state.", "The magnetic order is undecided, since the lowest states are too close to rank with confidence.", "The Re ions lie on a symmetry axis and, by a rough count from the net moment, may have their d level partly filled. Uniform strains that split it led to no clearly lower state, but no run started from a Jahn–Teller distortion that alternates from ion to ion. So r²SCAN could have missed a gap that needs such a distortion, or an order of the orbitals or charges.", "Spin–orbit coupling takes the ground state's density of states at the Fermi level from 0.33 to 0.21 per eV per atom."]}, "run_times": {"this_property": ["Our DFT code, HSE06 single point with band energies, with its SCF unconverged, 2 runs (10 atoms, 5×5×5 k-mesh, bands at 5 k-points, spin-polarised): 24 to 74 s each on 16 vCPUs (AMD EPYC).", "Our DFT code, PBEsol+U single point, 4 runs (10 atoms, 16 k-points, spin-polarised): 4 to 8 s each on 4 vCPUs (AMD EPYC), summing to 24 s.", "Our DFT code, PBEsol+U search for the lowest filling of the orbitals (10 atoms, 16 k-points, spin-polarised, light settings): 35 s on 4 vCPUs (AMD EPYC).", "Our DFT code, HSE06 single point with band energies (10 atoms, 5×5×5 k-mesh, bands at 5 k-points, spin-polarised): 2.9 min on 16 vCPUs (AMD EPYC).", "Together these used 76 vCPU-minutes."]}}